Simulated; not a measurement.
{"formula": "Y4ZrP5", "space_group": "I4/mmm", "property": "electric field gradients and quadrupole couplings", "method": {"name": "r²SCAN", "program": "dft", "known_error": "In our tests on 74 crystals, 83 quadrupole couplings of various elements lay typically 10% from the measured ones, and within 25% four times in five, though small ones can be far off."}, "notes": ["The gradients are for atoms at rest. Vzz is the tensor's principal value of largest size. A coupling is the size of eQVzz/h, for the isotope's tabulated quadrupole moment Q (Stone, IAEA, INDC(NDS)-0833, 2021). A site's number counts its element's sites in the structure's order."], "values": {"sites": {"Y1": {"Vzz_1e21_V_per_m2": 3.14, "asymmetry": 0.0}, "Y2": {"Vzz_1e21_V_per_m2": -0.42, "asymmetry": 0.0}, "Zr": {"Vzz_1e21_V_per_m2": -7.48, "asymmetry": 0.0, "Vzz_axis": "along c (towards a neighbouring P)", "isotope": "91Zr", "quadrupole_coupling_size_MHz": 31.8, "highest_NQR_line_MHz": 9.55}, "P1": {"Vzz_1e21_V_per_m2": -3.06, "asymmetry": 0.0}, "P2": {"Vzz_1e21_V_per_m2": 0.63, "asymmetry": 0.0}, "P3": {"Vzz_1e21_V_per_m2": 0.62, "asymmetry": 0.0}}}, "structure": {"cell": {"a": 3.958, "c": 27.935}, "sites": [["Y", "4e", 0, 0, 0.199], ["Y", "4e", 0, 0, 0.4013], ["Zr", "2a", 0, 0, 0], ["P", "2b", 0, 0, 0.5], ["P", "4e", 0, 0, 0.0958], ["P", "4e", 0, 0, 0.3007]], "relaxed_in": "r²SCAN", "starting_structure": "a calculated one from the Alexandria database"}, "ground_state": {"method": "r²SCAN", "program": "dft", "energy_above_hull_meV_per_atom": 26, "magnetic_order": "none"}, "notes_on_the_results": {"notes": ["At Y1, Y2, P1, P2 and P3, a coarser mesh of k-points may change the gradient by up to a quarter, or by 0.04 × 10²¹ V/m² where it is small."]}, "run_times": {"this_property": ["r²SCAN single point with electric field gradients, 2 runs (10 atoms): 7 s (1,024 k-points) and 12 s (2,048 k-points) on 16 vCPUs (AMD EPYC)."]}}